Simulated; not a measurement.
{"material": "SrVO₃ on diamond(111)", "family": "contacts to diamond", "design": {"semiconductor": "diamond", "face": "(111)", "contact": "SrVO3", "termination": null}, "name": "SrVO₃ on diamond(111)", "semiconductor": "diamond", "semiconductor_face": "(111)", "contact": "SrVO3", "contact_structure": "relaxed from COD 1512117", "contact_space_group": "Pm-3m", "spin": "none, so any magnetic order is left out", "terminating_element": null, "segregated_element": null, "method": "Periodic cells of alternating semiconductor and contact, each with two interfaces and its own orientation of the contact, which takes the strain. The learned potential PET-MAD chose each cell's endings and arrangement. Our DFT code then relaxed all but the semiconductor's middle in r²SCAN (PAW, 480 eV). A barrier joins r²SCAN's Fermi level to the bulk's HSE06 band edges through the electrostatic potential in that middle, with spin–orbit coupling in the valence edge. It and the interface energy are means of the cell's two interfaces. The interface energy is against the bulk semiconductor and the strained contact, whose strain energy is the learned potential's, at the chemical potentials given, which are in the middle of any range that is left free, and against the pure element for any added atoms. That with no reservoir has each cell at the potentials that favour it least, of those that the two crystals allow. A relaxation has settled once its forces are under 0.12 eV/Å and the next step promises under 0.03 eV, or once they are under 0.35 eV/Å and two steps have gained under 0.03 eV.", "check_against_measurements": {"summary": "This method failed its comparison with measurements on such contacts. Against published hole barriers of 38 contacts on bare or terminated diamond, it was 0.62 eV off (root mean square), and 0.31 eV too high on average. The difference between two contacts or terminations was 0.66 eV off, which ties with the 0.67 eV of predicting none. Compounds and interface energies are unchecked. That comparison came before terminated faces were made to keep their order, and a rerun of most of those cases was no better. The calculated gap is 5.30 eV, against a measured 5.47 (as quoted by Baumann and Nemanich, Journal of Applied Physics 83, 2072, 1998). So these values are this method's, and aren't known to be a real contact's.", "properties": {}}, "notes": ["every interface is clean and at 0 K; the search lets the outer 3 to 4 Å of each crystal mix, which for a reactive metal can take up most or all of the contact, as that may be only 11 Å thick", "the search is short and can miss the lowest arrangement, and the barriers have no image lowering or band bending", "the k-mesh is shifted to leave out the zone's centre, so states at a band's very edge aren't sampled; a negative barrier means that the Fermi level lies in the band, and its size is rough", "VASP supplied the band edges' small steps from the k-mesh to the true extrema, and the spin–orbit shift"], "electron_barrier_eV": 3.6, "hole_barrier_eV": 1.69, "hse06_band_gap_eV": 5.3, "interface_energy_J_per_m2": 2.22, "interface_energy_with_no_reservoir_J_per_m2": 7.75, "values_are": "means over the cells", "cells_without_a_result": 0, "barrier_standard_error_eV": 0.1, "barrier_standard_error_is": "from the 0.14 eV by which such a contact's cells usually scatter", "chemical_potentials_against_the_elements_eV": {"C": 0.0, "Sr": -5.05, "V": -5.05, "O": -1.68}, "cells": [{"contact_face": "(111)", "contact_strains_percent": [-7.0, -7.0], "area_angstrom2": 22.0, "formula": "C80O18Sr4V5", "electron_barrier_eV": 3.6, "hole_barrier_eV": 1.69, "interface_energy_J_per_m2": 2.17, "k_mesh": [6, 6, 1], "largest_force_eV_per_angstrom": 0.309, "relaxation_settled": true, "thickest_mixed_layer_angstrom": 0.0, "contact_atoms": 27, "contact_atoms_over_3.6_angstrom_from_the_semiconductors": 19, "structure_from_the_learned_potential": {"lattice_angstrom": [[5.035, 0.0, 0.0], [-2.518, 4.361, 0.0], [-0.003, 1.467, 33.248]], "species": ["O", "O", "O", "Sr", "V", "O", "O", "O", "C", "C", "C", "C", "C", "C", "C", "C", "C", "C", "C", "C", "C", "C", "C", "C", "C", "C", "C", "C", "C", "C", "C", "C", "C", "C", "C", "C", "C", "C", "C", "C", "C", "C", "C", "C", "C", "C", "C", "C", "C", "C", "C", "C", "C", "C", "C", "C", "C", "C", "C", "C", "C", "C", "C", "C", "C", "C", "C", "C", "C", "C", "C", "C", "C", "C", "C", "C", "C", "C", "C", "C", "C", "C", "C", "C", "C", "C", "C", "C", "O", "O", "O", "V", "Sr", "O", "O", "O", "V", "O", "O", "O", "Sr", "V", "O", "O", "O", "Sr", "V"], "cartesian_positions_angstrom": [[1.245, 0.722, -14.257], [0.0, 2.88, -14.259], [3.79, 0.722, -14.255], [2.518, 2.895, -13.99], [0.0, 1.441, -13.061], [-1.257, 2.171, -11.948], [5.034, -0.01, -11.945], [1.256, 2.165, -11.944], [3.77, 2.182, -10.562], [1.266, 2.18, -10.557], [2.517, 4.355, -10.556], [0.001, 4.362, -10.411], [-0.001, 2.927, -10.056], [3.759, 0.717, -10.057], [1.277, 0.715, -10.055], [2.519, 2.905, -10.031], [2.517, 2.908, -8.487], [-0.0, 2.902, -8.478], [3.782, 0.734, -8.479], [1.257, 0.733, -8.477], [2.521, 1.456, -7.972], [1.26, 3.634, -7.971], [-1.262, 3.634, -7.972], [0.001, 1.453, -7.966], [2.52, 1.454, -6.426], [1.258, 3.636, -6.426], [-1.257, 3.635, -6.426], [-0.001, 1.455, -6.418], [3.775, 2.183, -5.912], [0.001, 4.36, -5.909], [1.262, 2.182, -5.914], [2.517, 4.359, -5.913], [2.52, -0.001, -4.369], [-1.261, 2.181, -4.369], [1.261, 2.181, -4.371], [0.001, -0.001, -4.369], [1.263, 0.724, -3.862], [0.0, 2.909, -3.862], [3.774, 0.724, -3.86], [2.516, 2.908, -3.85], [1.259, 0.727, -2.313], [0.0, 2.907, -2.313], [3.777, 0.727, -2.313], [2.518, 2.907, -2.313], [2.518, 1.454, -1.799], [1.259, 3.634, -1.799], [0.0, 1.454, -1.799], [-1.259, 3.634, -1.799], [2.518, 1.454, -0.257], [1.259, 3.634, -0.257], [0.0, 1.454, -0.257], [-1.259, 3.634, -0.257], [-1.259, 2.18, 0.257], [0.0, 0.0, 0.257], [1.259, 2.18, 0.257], [2.518, 0.0, 0.257], [-1.259, 2.18, 1.799], [0.0, 0.0, 1.799], [1.259, 2.18, 1.799], [2.518, 0.0, 1.799], [0.0, 2.907, 2.313], [1.259, 0.727, 2.313], [2.518, 2.907, 2.313], [3.777, 0.727, 2.313], [-0.004, 2.907, 3.865], [1.256, 0.729, 3.857], [2.513, 2.905, 3.867], [3.775, 0.726, 3.855], [2.516, 1.448, 4.37], [-0.002, 1.452, 4.374], [-1.262, 3.637, 4.373], [1.254, 3.635, 4.37], [2.511, 1.454, 5.911], [-1.269, 3.637, 5.92], [-0.005, 1.454, 5.92], [1.254, 3.635, 5.919], [2.512, 0.008, 6.423], [1.261, 2.179, 6.419], [3.766, 2.178, 6.419], [5.029, 0.003, 6.435], [-0.008, 0.003, 7.983], [-1.252, 2.19, 7.999], [-0.012, 4.344, 8.002], [1.238, 2.195, 8.001], [-0.009, 2.907, 8.351], [2.512, 2.913, 8.505], [3.767, 0.723, 8.499], [1.244, 0.728, 8.501], [2.515, 2.907, 9.886], [3.772, 0.737, 9.882], [1.259, 0.735, 9.884], [2.515, 1.457, 10.997], [-0.003, 0.004, 11.932], [1.266, 2.179, 12.189], [2.514, 0.018, 12.193], [3.763, 2.179, 12.193], [-0.003, 2.911, 13.255], [-1.256, 3.633, 14.46], [-0.001, 1.461, 14.456], [1.252, 3.633, 14.46], [2.516, 1.456, 14.432], [-0.003, 0.004, 15.591], [3.77, 0.734, 16.722], [2.516, 2.908, 16.727], [1.261, 0.734, 16.724], [-0.002, 2.91, 16.754], [2.515, 1.457, 17.929]]}, "structure_relaxed_in_r2scan": {"lattice_angstrom": [[5.035, 0.0, 0.0], [-2.518, 4.361, 0.0], [0.003, 1.475, 33.264]], "species": ["O", "O", "O", "Sr", "V", "O", "O", "O", "C", "C", "C", "C", "C", "C", "C", "C", "C", "C", "C", "C", "C", "C", "C", "C", "C", "C", "C", "C", "C", "C", "C", "C", "C", "C", "C", "C", "C", "C", "C", "C", "C", "C", "C", "C", "C", "C", "C", "C", "C", "C", "C", "C", "C", "C", "C", "C", "C", "C", "C", "C", "C", "C", "C", "C", "C", "C", "C", "C", "C", "C", "C", "C", "C", "C", "C", "C", "C", "C", "C", "C", "C", "C", "C", "C", "C", "C", "C", "C", "O", "O", "O", "V", "Sr", "O", "O", "O", "V", "O", "O", "O", "Sr", "V", "O", "O", "O", "Sr", "V"], "cartesian_positions_angstrom": [[1.238, 0.717, -14.242], [-0.012, 2.877, -14.245], [3.778, 0.719, -14.244], [2.51, 2.89, -13.964], [-0.004, 1.434, -13.078], [-1.257, 2.165, -11.94], [5.028, -0.011, -11.938], [1.244, 2.164, -11.936], [3.773, 2.176, -10.559], [1.26, 2.174, -10.553], [2.519, 4.351, -10.556], [-0.0, 4.355, -10.398], [-0.003, 2.911, -10.04], [3.768, 0.717, -10.048], [1.267, 0.714, -10.039], [2.518, 2.9, -10.047], [2.516, 2.908, -8.492], [-0.0, 2.899, -8.47], [3.784, 0.728, -8.479], [1.257, 0.732, -8.468], [2.524, 1.455, -7.972], [1.258, 3.636, -7.972], [-1.26, 3.633, -7.971], [-0.002, 1.452, -7.956], [2.517, 1.46, -6.425], [1.262, 3.639, -6.424], [-1.258, 3.641, -6.424], [0.002, 1.458, -6.415], [3.777, 2.187, -5.913], [0.002, 4.368, -5.911], [1.259, 2.186, -5.909], [2.519, 4.366, -5.907], [2.521, 0.004, -4.368], [-1.261, 2.182, -4.371], [1.26, 2.186, -4.368], [0.001, 0.007, -4.365], [1.263, 0.731, -3.854], [-0.002, 2.911, -3.857], [3.777, 0.732, -3.853], [2.519, 2.913, -3.854], [1.259, 0.727, -2.313], [0.0, 2.907, -2.313], [3.777, 0.727, -2.313], [2.518, 2.907, -2.313], [2.518, 1.454, -1.799], [1.259, 3.634, -1.799], [0.0, 1.454, -1.799], [-1.259, 3.634, -1.799], [2.518, 1.454, -0.257], [1.259, 3.634, -0.257], [0.0, 1.454, -0.257], [-1.259, 3.634, -0.257], [-1.259, 2.18, 0.257], [0.0, 0.0, 0.257], [1.259, 2.18, 0.257], [2.518, 0.0, 0.257], [-1.259, 2.18, 1.799], [0.0, 0.0, 1.799], [1.259, 2.18, 1.799], [2.518, 0.0, 1.799], [0.0, 2.907, 2.313], [1.259, 0.727, 2.313], [2.518, 2.907, 2.313], [3.777, 0.727, 2.313], [0.002, 2.901, 3.854], [1.261, 0.726, 3.853], [2.517, 2.903, 3.856], [3.773, 0.727, 3.852], [2.518, 1.45, 4.367], [-0.001, 1.447, 4.366], [-1.258, 3.632, 4.368], [1.259, 3.636, 4.368], [2.512, 1.454, 5.907], [-1.266, 3.637, 5.914], [-0.005, 1.453, 5.91], [1.254, 3.637, 5.914], [2.511, 0.006, 6.418], [1.256, 2.178, 6.412], [3.769, 2.179, 6.41], [5.029, 0.003, 6.434], [-0.012, 0.006, 7.988], [-1.26, 2.193, 7.982], [-0.012, 4.353, 7.992], [1.236, 2.191, 7.986], [-0.012, 2.911, 8.356], [2.506, 2.916, 8.5], [3.769, 0.732, 8.5], [1.244, 0.731, 8.497], [2.508, 2.906, 9.882], [3.762, 0.728, 9.882], [1.265, 0.732, 9.879], [2.51, 1.46, 11.023], [-0.004, 0.005, 11.908], [1.268, 2.177, 12.188], [2.517, 0.019, 12.189], [3.762, 2.175, 12.189], [-0.013, 2.917, 13.279], [-1.269, 3.641, 14.448], [-0.009, 1.463, 14.468], [1.247, 3.638, 14.469], [2.51, 1.46, 14.43], [-0.005, 0.005, 15.604], [3.776, 0.73, 16.759], [2.516, 2.907, 16.741], [1.26, 0.732, 16.739], [-0.002, 2.91, 16.778], [2.521, 1.453, 17.929]]}}, {"contact_face": "(111)", "contact_strains_percent": [-7.0, -7.0], "area_angstrom2": 22.0, "formula": "C72O18Sr4V5", "electron_barrier_eV": 3.6, "hole_barrier_eV": 1.7, "interface_energy_J_per_m2": 2.28, "k_mesh": [6, 6, 1], "largest_force_eV_per_angstrom": 0.32, "relaxation_settled": true, "thickest_mixed_layer_angstrom": 0.0, "contact_atoms": 27, "contact_atoms_over_3.6_angstrom_from_the_semiconductors": 19, "structure_from_the_learned_potential": {"lattice_angstrom": [[5.035, 0.0, 0.0], [-2.518, 4.361, 0.0], [-1.266, -0.724, 31.191]], "species": ["O", "O", "O", "Sr", "V", "O", "O", "O", "C", "C", "C", "C", "C", "C", "C", "C", "C", "C", "C", "C", "C", "C", "C", "C", "C", "C", "C", "C", "C", "C", "C", "C", "C", "C", "C", "C", "C", "C", "C", "C", "C", "C", "C", "C", "C", "C", "C", "C", "C", "C", "C", "C", "C", "C", "C", "C", "C", "C", "C", "C", "C", "C", "C", "C", "C", "C", "C", "C", "C", "C", "C", "C", "C", "C", "C", "C", "C", "C", "C", "C", "O", "O", "O", "V", "Sr", "O", "O", "O", "V", "O", "O", "O", "Sr", "V", "O", "O", "O", "Sr", "V"], "cartesian_positions_angstrom": [[1.252, 2.165, -12.2], [0.005, 0.007, -12.198], [-1.242, 2.164, -12.199], [2.522, -0.008, -11.916], [0.004, 1.445, -11.018], [1.253, 0.723, -9.886], [3.787, 0.724, -9.885], [0.005, 2.887, -9.886], [1.253, 0.729, -8.498], [0.004, 2.895, -8.498], [3.786, 0.722, -8.499], [2.526, 2.901, -8.344], [1.279, 3.616, -7.999], [-1.268, 3.622, -7.996], [2.522, 1.464, -7.998], [-0.0, 1.45, -7.968], [0.004, 1.45, -6.427], [1.255, 3.634, -6.415], [-1.25, 3.636, -6.411], [2.524, 1.447, -6.414], [5.037, -0.002, -5.906], [1.262, 2.175, -5.908], [-1.251, 2.176, -5.906], [0.005, 4.36, -5.905], [2.521, 4.36, -4.365], [1.261, 2.18, -4.366], [-1.259, 2.183, -4.364], [2.521, -0.0, -4.362], [1.262, 0.727, -3.85], [0.004, 2.905, -3.85], [3.781, 0.728, -3.851], [2.518, 2.907, -3.848], [1.259, 0.727, -2.313], [0.0, 2.907, -2.313], [3.777, 0.727, -2.313], [2.518, 2.907, -2.313], [2.518, 1.454, -1.799], [1.259, 3.634, -1.799], [0.0, 1.454, -1.799], [-1.259, 3.634, -1.799], [2.518, 1.454, -0.257], [1.259, 3.634, -0.257], [0.0, 1.454, -0.257], [-1.259, 3.634, -0.257], [-1.259, 2.18, 0.257], [-2.518, 4.361, 0.257], [1.259, 2.18, 0.257], [0.0, 4.361, 0.257], [-1.259, 2.18, 1.799], [-2.518, 4.361, 1.799], [1.259, 2.18, 1.799], [0.0, 4.361, 1.799], [0.0, 2.907, 2.313], [1.259, 0.727, 2.313], [2.518, 2.907, 2.313], [3.777, 0.727, 2.313], [0.003, 2.903, 3.85], [1.256, 0.725, 3.848], [2.518, 2.903, 3.852], [3.775, 0.724, 3.852], [-1.256, 3.632, 4.361], [2.515, 1.448, 4.362], [1.26, 3.63, 4.364], [-0.001, 1.45, 4.365], [-1.261, 3.628, 5.907], [2.522, 1.456, 5.903], [1.26, 3.631, 5.906], [0.002, 1.45, 5.906], [3.783, 2.183, 6.414], [5.042, -0.007, 6.411], [2.511, -0.004, 6.404], [1.262, 2.176, 6.422], [1.256, 2.174, 7.962], [2.529, 0.009, 7.987], [5.011, 0.001, 7.995], [3.776, 2.158, 7.997], [3.772, 0.722, 8.346], [0.005, 2.906, 8.49], [1.251, 0.727, 8.491], [2.509, 2.896, 8.494], [-0.002, 2.898, 9.878], [1.253, 0.723, 9.88], [2.514, 2.9, 9.88], [1.256, 2.177, 11.005], [-1.262, 3.631, 11.916], [0.011, 1.46, 12.188], [1.257, 3.616, 12.187], [2.498, 1.46, 12.192], [3.773, 0.724, 13.254], [2.519, -0.003, 14.453], [-1.26, 2.172, 14.457], [-0.003, -0.004, 14.451], [1.256, 2.176, 14.433], [-1.262, 3.631, 15.59], [2.513, 2.905, 16.725], [1.256, 0.728, 16.721], [-0.001, 2.904, 16.727], [3.773, 0.723, 16.752], [1.255, 2.177, 17.924]]}, "structure_relaxed_in_r2scan": {"lattice_angstrom": [[5.035, 0.0, 0.0], [-2.518, 4.361, 0.0], [-1.279, -0.726, 31.224]], "species": ["O", "O", "O", "Sr", "V", "O", "O", "O", "C", "C", "C", "C", "C", "C", "C", "C", "C", "C", "C", "C", "C", "C", "C", "C", "C", "C", "C", "C", "C", "C", "C", "C", "C", "C", "C", "C", "C", "C", "C", "C", "C", "C", "C", "C", "C", "C", "C", "C", "C", "C", "C", "C", "C", "C", "C", "C", "C", "C", "C", "C", "C", "C", "C", "C", "C", "C", "C", "C", "C", "C", "C", "C", "C", "C", "C", "C", "C", "C", "C", "C", "O", "O", "O", "V", "Sr", "O", "O", "O", "V", "O", "O", "O", "Sr", "V", "O", "O", "O", "Sr", "V"], "cartesian_positions_angstrom": [[1.258, 2.174, -12.197], [0.013, 0.016, -12.198], [-1.235, 2.175, -12.199], [2.526, 0.004, -11.903], [0.005, 1.459, -11.04], [1.255, 0.732, -9.888], [3.792, 0.729, -9.89], [0.009, 2.905, -9.891], [1.26, 0.724, -8.507], [0.009, 2.897, -8.51], [3.791, 0.724, -8.509], [2.526, 2.901, -8.347], [1.277, 3.624, -7.996], [-1.261, 3.622, -7.995], [2.526, 1.457, -7.998], [0.008, 1.45, -7.974], [0.009, 1.45, -6.433], [1.265, 3.635, -6.417], [-1.253, 3.638, -6.417], [2.524, 1.449, -6.421], [5.04, 0.003, -5.904], [1.263, 2.178, -5.915], [-1.248, 2.178, -5.92], [0.006, 4.36, -5.914], [2.523, 4.365, -4.358], [1.26, 2.181, -4.369], [-1.252, 2.18, -4.375], [2.524, -0.0, -4.372], [1.27, 0.729, -3.852], [0.003, 2.91, -3.854], [3.777, 0.73, -3.852], [2.524, 2.905, -3.858], [1.259, 0.727, -2.313], [0.0, 2.907, -2.313], [3.777, 0.727, -2.313], [2.518, 2.907, -2.313], [2.518, 1.454, -1.799], [1.259, 3.634, -1.799], [0.0, 1.454, -1.799], [-1.259, 3.634, -1.799], [2.518, 1.454, -0.257], [1.259, 3.634, -0.257], [0.0, 1.454, -0.257], [-1.259, 3.634, -0.257], [-1.259, 2.18, 0.257], [-2.518, 4.361, 0.257], [1.259, 2.18, 0.257], [0.0, 4.361, 0.257], [-1.259, 2.18, 1.799], [-2.518, 4.361, 1.799], [1.259, 2.18, 1.799], [0.0, 4.361, 1.799], [0.0, 2.907, 2.313], [1.259, 0.727, 2.313], [2.518, 2.907, 2.313], [3.777, 0.727, 2.313], [0.004, 2.91, 3.852], [1.262, 0.724, 3.853], [2.522, 2.906, 3.852], [3.777, 0.725, 3.86], [-1.256, 3.632, 4.367], [2.518, 1.454, 4.374], [1.264, 3.63, 4.373], [0.004, 1.455, 4.363], [-1.253, 3.637, 5.909], [2.521, 1.455, 5.921], [1.263, 3.634, 5.918], [0.006, 1.454, 5.909], [3.784, 2.187, 6.418], [5.043, -0.0, 6.419], [2.519, -0.0, 6.423], [1.261, 2.181, 6.432], [1.265, 2.183, 7.972], [2.529, 0.006, 7.996], [5.038, 0.008, 7.994], [3.787, 2.176, 7.993], [3.783, 0.729, 8.33], [0.015, 2.906, 8.506], [1.265, 0.74, 8.504], [2.518, 2.906, 8.501], [0.005, 2.91, 9.886], [1.258, 0.738, 9.884], [2.504, 2.904, 9.881], [1.255, 2.182, 11.035], [-1.267, 3.638, 11.897], [0.001, 1.468, 12.192], [1.246, 3.625, 12.192], [2.495, 1.466, 12.193], [3.778, 0.725, 13.287], [2.514, 0.001, 14.473], [-1.264, 2.18, 14.473], [-0.001, -0.001, 14.448], [1.253, 2.182, 14.436], [-1.269, 3.638, 15.609], [2.501, 2.913, 16.744], [1.243, 0.735, 16.744], [-0.019, 2.916, 16.769], [3.762, 0.733, 16.782], [1.238, 2.19, 17.931]]}}], "notes_on_the_results": {"notes": ["the search could add or remove atoms at the chemical potentials given, as if from a reservoir, and the interface energy includes what that gained; had the two crystals been their only source, with pure elements left over, the same cells would give 7.75 J/m², or less if those elements reacted in turn"]}, "run_times": ["structure search with the learned potential PET-MAD, 2 runs (99 to 107 atoms): 802 to 1,124 s each on 16 vCPUs (AMD EPYC).", "r²SCAN relaxation in our DFT code, 2 runs (99 to 107 atoms): 151 to 179 s each on 16 vCPUs (AMD EPYC).", "r²SCAN single point in our DFT code (107 atoms): 210 s on 16 vCPUs (Intel Xeon).", "r²SCAN single point in our DFT code (99 atoms): 143 s on 16 vCPUs (Intel Xeon)."]}